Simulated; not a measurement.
{"formula": "NaLaW2O8", "space_group": "I-4", "property": "elastic stiffness", "method": {"name": "r²SCAN, from the stresses under strains of about 1% with the atoms relaxed, at 0 K", "program": "dft", "known_error": "In our tests of r²SCAN on semiconductors and insulators without moments, the bulk modulus was typically 6% from the measured one (167 crystals), and the shear modulus 4%, mostly too high (57)."}, "notes": ["The constants are the independent ones, in Voigt's notation, with x along a and y in the plane of a and b.", "The first three moduli are a polycrystal's, as Hill's means of Reuss's and Voigt's bounds, and they give the sound speeds and the Debye temperature. The hydrostatic bulk modulus is a single crystal's, in the limit of zero pressure. The minimum conductivity is Cahill's estimate of what vibrations alone would carry in the same solid fully disordered, at high temperature, and isn't the crystal's.", "An elastically stable crystal can still have unstable vibrations.", "The values leave out spin–orbit coupling.", "The remaining notes are on the crystal's structure and ground state.", "In a wide-gap oxide of Ti, V, Nb, Ta, Mo or W, the gap in r²SCAN is typically 0 to 15% below the measured edge of absorption, by our tests."], "structure": {"cell": {"a": 5.362, "c": 11.568}, "sites": [["Na", "2a", 0, 0, 0], ["La", "2c", 0, 0.5, 0.25], ["W", "2b", 0, 0, 0.5], ["W", "2d", 0, 0.5, 0.75], ["O", "8g", 0.1449, 0.2344, 0.4132], ["O", "8g", 0.1498, 0.7375, 0.8333]], "relaxed_in": "r²SCAN", "starting_structure": "a calculated one from the Materials Project"}, "values": {"bulk_modulus_GPa": 71.7, "shear_modulus_GPa": 30.8, "young_modulus_GPa": 80.8, "poisson_ratio": 0.31, "elastically_stable": true, "elastic_constants_GPa": {"C11": 125, "C12": 60.5, "C13": 41.7, "C33": 111, "C44": 24.7, "C66": 40.8, "C16": 14.9}, "density_g_per_cm3": 6.57, "hydrostatic_bulk_modulus_GPa": 71.2, "bulk_modulus_bounds_GPa": [71.2, 72.2], "shear_modulus_bounds_GPa": [29.0, 32.6], "universal_anisotropy_index": 0.63, "bulk_over_shear_modulus": 2.33, "young_moduli_along_x_y_z_GPa": [80.2, 80.2, 92.4], "linear_compressibilities_along_x_y_z_per_TPa": [4.04, 4.04, 5.97], "longitudinal_sound_speed_km_per_s": 4.14, "transverse_sound_speed_km_per_s": 2.17, "mean_sound_speed_km_per_s": 2.42, "debye_temperature_K": 300, "minimum_lattice_thermal_conductivity_W_per_m_K": 0.82}, "ground_state": {"method": "r²SCAN", "program": "dft", "energy_above_hull_meV_per_atom": 0, "magnetic_order": "none"}, "run_times": {"this_property": ["r²SCAN relaxation in a fixed cell for the elastic constants, 5 runs (12 atoms, 128 k-points): from 8 s (1 step) to 42 s (5 steps) on 16 vCPUs (Intel Xeon), summing to 1.9 min."]}}